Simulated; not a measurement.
{"formula": "AgSbTeO6", "space_group": "P-31c", "property": "Seebeck coefficient against doping and temperature", "of": {"carriers": "electrons"}, "method": {"name": "Boltzmann equation at a constant relaxation time, on HSE06's bands with spin–orbit coupling, as our own script fitted them to its levels and r²SCAN's", "program": "The DFT code and BoltzTraP2 26.3.1", "known_error": "In our tests on 16 doped crystals with gaps under 1 eV in r²SCAN, it missed 66 measured coefficients by 20 μV/K in the median, and nine in ten by under 70. Our checks add no k-points between the lines that a note describes, so a value can occasionally be off by several times what they show, above all where many bands cross near an edge, as in a supercell."}, "notes": ["Each mass is that of one parabolic band with as many electrons and the same conductivity or Seebeck coefficient.", "The values without an axis are for grains of all orientations side by side.", "While one sign of carrier conducts, the coefficient depends on how the relaxation time changes with energy, and not on its length. The second set of values has scattering in proportion to the density of states, which in doped crystals missed measurements by more, nearly always falling short, and sometimes had the wrong sign.", "The highest power factor is sought among the dopings of 10¹⁷ to 10²¹ per cm³ that give the coefficient the carriers' own sign, and leave the Fermi level within 0.5 eV of the gap.", "Doping only moves the Fermi level in the static crystal's bands, which is crude at 10²¹ per cm³. Phonon drag and polarons are left out, and whether the crystal can be so doped or so heated isn't calculated.", "The remaining notes are on the crystal's structure and ground state.", "r²SCAN puts Cu's and Ag's filled d levels too high, so such a compound's gap is typically 0.8 to 1.5 eV too narrow, and can close."], "caution": "Some of these results are doubtful; see the notes after them.", "structure": {"cell": {"a": 5.25, "c": 10.4}, "sites": [["Ag", "2b", 0, 0, 0], ["Sb", "2c", "1/3", "2/3", 0.25], ["Te", "2d", "2/3", "1/3", 0.25], ["O", "12i", 0.0082, 0.3812, 0.6455]], "relaxed_in": "r²SCAN", "starting_structure": "a calculated one from the Alexandria database"}, "values": {"net_doping_per_cm3": [1e+18, 1e+19, 1e+20, 1e+21], "seebeck_coefficient_microvolt_per_K": {"300 K": [-361, -175, -50, null], "600 K": [-451, -257, -95, null], "900 K": [-504, -308, -133, null]}, "seebeck_coefficient_with_scattering_by_density_of_states_microvolt_per_K": {"300 K": [-316, -136, -30, null], "600 K": [-403, -212, -62, null], "900 K": [-454, -260, -91, null]}, "seebeck_coefficient_by_axis_microvolt_per_K": {"a": {"300 K": [-361, -175, -50, null], "600 K": [-451, -257, -96, null], "900 K": [-505, -309, -133, null]}, "c": {"300 K": [-360, -174, -50, null], "600 K": [-450, -256, -94, null], "900 K": [-503, -307, -131, null]}}, "conductivity_over_relaxation_time_1e18_per_ohm_m_s": {"300 K": [0.079, 0.79, 7.4, null], "600 K": [0.077, 0.77, 7.3, null], "900 K": [0.075, 0.74, 7.1, null]}, "conductivity_over_relaxation_time_by_axis_1e18_per_ohm_m_s": {"a": {"300 K": [0.089, 0.89, 8.4, null], "600 K": [0.087, 0.86, 8.2, null], "900 K": [0.085, 0.84, 8.1, null]}, "c": {"300 K": [0.059, 0.59, 5.4, null], "600 K": [0.057, 0.57, 5.3, null], "900 K": [0.055, 0.55, 5.2, null]}}, "fermi_level_above_the_conduction_band_bottom_eV": {"300 K": [-0.04, 0.03, 0.21, null], "600 K": [-0.14, -0.01, 0.2, null], "900 K": [-0.26, -0.07, 0.18, null]}, "conductivity_mass_in_electron_masses": {"300 K": [0.36, 0.36, 0.38, null], "600 K": [0.37, 0.37, 0.39, null], "900 K": [0.38, 0.38, 0.4, null]}, "seebeck_mass_in_electron_masses": {"300 K": [0.35, 0.36, 0.36, null], "600 K": [0.36, 0.36, 0.37, null], "900 K": [0.36, 0.36, 0.37, null]}, "highest_power_factor_over_relaxation_time_1e10_W_per_m_K2_s": {"300 K": 2.5, "600 K": 7.0, "900 K": 13}, "doping_at_that_power_factor_per_cm3": {"300 K": 2e+19, "600 K": 5e+19, "900 K": 1e+20}, "seebeck_coefficient_at_that_power_factor_microvolt_per_K": {"300 K": -130, "600 K": -131, "900 K": -135}, "gap_of_these_bands_eV": 1.85}, "ground_state": {"method": "r²SCAN", "program": "dft", "energy_above_hull_meV_per_atom": 0, "magnetic_order": "none"}, "notes_on_the_results": {"notes": ["The bands are r²SCAN's, corrected by a fit to HSE06's own levels at 38 k-points. Near the edges the fit misses a point that is left out of it by about 2 meV, on average.", "The bands have a gap of 1.85 eV, against a gap of 0.66 eV in r²SCAN with spin–orbit coupling.", "Within 0.3 eV of their bottom, the conduction bands have minima at Γ (one valley).", "The sums count the calculated bands' states within 1.2 eV of the band edges, with BoltzTraP2's limit on the Fermi function's argument (fd._FD_XMAX) set to 60. For the second set, our script finds the mean squared velocity at each energy in bins of 0.005 meV, on up to eight randomly shifted k-meshes.", "BoltzTraP2 interpolated the bands from 337 k-points that symmetry leaves distinct, and misses further points near the edges by about 2 meV. The crystal's lattice planes lie up to 10.4 Å apart, so each k-point near a band edge was put on a line of 16 across the zone, at right angles to those planes. As a check, the sums were repeated with lines of half as many, and with a Fourier series that is smoother from one line to the next, each time with other random shifts. That changes the given tables of Seebeck coefficients and conductivities by 2% or less, with a coefficient's size taken as at least 86 μV/K and at most 500.", "A null Seebeck coefficient at one doping is where the Fermi level would lie over 0.5 eV beyond the gap, which wasn't calculated."]}, "run_times": {"this_property": ["r²SCAN+SOC single point with band energies, 6 runs (18 atoms, 75 k-points): from 10 s (bands at 6 k-points) to 27 s (bands at 49 k-points) on 16 vCPUs, summing to 1.8 min.", "Gaussian-process model of a hybrid's correction to the bands, 3 runs: 1 to 2 s each on 4 vCPUs (Intel Xeon), summing to 4 s.", "HSE06+SOC single point with band energies, 5 runs (18 atoms, 32 k-points, bands at 6 k-points, light settings): 85 s to 2.0 min each on 32 vCPUs (AMD EPYC), summing to 8.4 min.", "r²SCAN+SOC single point with band energies, 3 runs (18 atoms, 75 k-points): from 60 s (bands at 70 k-points) to 63 s (bands at 69 k-points) on 16 vCPUs (Intel Xeon), summing to 3.1 min.", "BoltzTraP2, band interpolation and Boltzmann transport, 3 runs (18 atoms, 8 bands): from 14 s (181 irreducible k-points) to 16 s (337 irreducible k-points) on 4 vCPUs (AMD EPYC), summing to 44 s.", "BoltzTraP2, band interpolation and search for valleys (18 atoms, 8 bands, 135 irreducible k-points): 3 s on 4 vCPUs (AMD EPYC).", "Together these used 5.8 vCPU-hours."]}}